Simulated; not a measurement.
{"formula": "C14H14Cl2N4Zn", "space_group": "P2_1", "property": "surface energy and band edges", "of": {"face": "(1 0 0)", "termination": "H (out of CH2), with H (out of NH) at 0.49 Å, H at 0.83 Å, half a plane of C at 0.98 Å, C at 1.24 Å, N (out of NH) at 1.52 Å, Cl at 1.76 Å, CH (out of CH2) at 1.89 Å and CH3 at 2.07 Å beneath it as cut"}, "method": {"name": "r²SCAN+rVV10 on a slab, with HSE06 for the band edges that are marked so", "program": "dft", "known_error": "In our tests on ten faces, ionisation energies were on average 0.4 eV off in HSE06 and 0.8 in r²SCAN, and up to 1.1 and 1.7 too low (MgO), and seven faces' affinities 0.3 and 0.4 eV off on average, and up to 0.9 and 1.2; the surface energy is untested."}, "notes": ["Layers, chains or molecules can stay where the learned potential left them, with forces under the limit, so the outer atoms' moves are unsure.", "The cut isn't flat, but goes round some atoms.", "The cut breaks no bond between nearest neighbours.", "The slab is bare and stoichiometric. A learned potential (PET-OMat) chose its cut and starting positions, from which r²SCAN+rVV10 relaxed it, with its middle held. A reconstruction may have been missed.", "The remaining notes are on the crystal's structure and ground state.", "The gap in r²SCAN+rVV10 is typically 20 to 30% too narrow, by our tests."], "values": {"surface_energy_J_per_m2": 0.16, "ionisation_energy_eV": 5.88, "electron_affinity_eV": 1.43, "ionisation_energy_hse06_eV": 6.31, "electron_affinity_hse06_eV": 1.03, "gap_at_face_eV": 4.45, "tensile_surface_stress_averaged_over_directions_N_per_m": 0.0, "outer_atoms_move_out_from_slab_middle_A": {"H": 0.07}}, "structure": {"cell": {"a": 7.494, "b": 10.89, "c": 8.915, "beta": 96.53}, "sites": [["Zn", "2a", 0.1918, -0.0004, 0.2996], ["C", "2a", 0.0547, 0.279, 0.7532], ["C", "2a", 0.1445, 0.4775, 0.231], ["C", "2a", 0.1459, 0.5524, 0.9638], ["C", "2a", 0.1966, 0.489, 0.3849], ["C", "2a", 0.1981, 0.2351, 0.8521], ["C", "2a", 0.2101, 0.5586, 0.1296], ["C", "2a", 0.2469, 0.3323, 0.9476], ["C", "2a", 0.2565, 0.9563, 0.6284], ["C", "2a", 0.3122, 0.5824, 0.439], ["C", "2a", 0.3273, 0.6519, 0.1844], ["C", "2a", 0.3567, 0.8917, 0.7437], ["C", "2a", 0.3773, 0.6649, 0.3389], ["C", "2a", 0.4642, 0.814, 0.6701], ["C", "2a", 0.4993, 0.7681, 0.3993], ["N", "2a", 0.0173, 0.3952, 0.7871], ["N", "2a", 0.1361, 0.4266, 0.9069], ["N", "2a", 0.2977, 0.9198, 0.4933], ["N", "2a", 0.4265, 0.8333, 0.521], ["H", "2a", 0.0234, 0.7336, 0.3399], ["H", "2a", 0.0103, 0.5907, 0.9422], ["H", "2a", 0.0536, 0.404, 0.1908], ["H", "2a", 0.1459, 0.4246, 0.4624], ["H", "2a", 0.1576, 0.0275, 0.6334], ["H", "2a", 0.2329, 0.6058, 0.898], ["H", "2a", 0.2588, 0.1453, 0.8568], ["H", "2a", 0.3498, 0.5916, 0.5597], ["H", "2a", 0.353, 0.9025, 0.8636], ["H", "2a", 0.3508, 0.3415, 0.0406], ["H", "2a", 0.3772, 0.7167, 0.1064], ["H", "2a", 0.3694, 0.2335, 0.5529], ["H", "2a", 0.4352, 0.2473, 0.2887], ["H", "2a", 0.4805, 0.3343, 0.689], ["Cl", "2a", 0.0778, 0.1775, 0.3696], ["Cl", "2a", 0.3943, 0.0206, 0.1349]], "relaxed_in": "r²SCAN+rVV10", "starting_structure": "a measured one from the Crystallography Open Database", "slab": {"atoms": 210, "thickness_A": 22.3, "surface_cell": {"a": 8.92, "b": 10.89, "gamma": 90.0}}}, "ground_state": {"method": "r²SCAN+rVV10", "program": "dft", "energy_above_hull_meV_per_atom": 222, "magnetic_order": "none"}, "run_times": {"this_property": ["The learned potential PET-OMat, first guess at the structure, which DFT may not use (70 atoms): 48 s on 4 vCPUs (AMD EPYC).", "The learned potential PET-OMat, screening and relaxations of candidate slabs, 7 runs: from 8 s (at most 128 atoms) to 11 min (at most 200 atoms, 7 faces) on 16 vCPUs, summing to 34 min.", "r²SCAN+rVV10 relaxation in a fixed cell, 4 runs (4 k-points, cell with vacuum): from 78 s (140 atoms, 9 steps) to 3.2 min (210 atoms, 11 steps) on 16 vCPUs (Intel Xeon), summing to 9.0 min.", "r²SCAN+rVV10 single point, 14 runs: from 20 s (70 atoms, 16 k-points) to 8.8 min (140 atoms, 56 k-points, cell with vacuum) on 16 vCPUs (Intel Xeon), summing to 21 min.", "r²SCAN+rVV10 single point with band energies, 4 runs: from 11 s (70 atoms, 8 k-points, bands at 1 k-point) to 3.0 min (210 atoms, 6 k-points, bands at 14 k-points, cell with vacuum) on 16 vCPUs (Intel Xeon), summing to 6.2 min.", "HSE06 single point with band energies (70 atoms, 8 k-points, bands at 2 k-points): 44 s on 32 vCPUs (Intel Xeon).", "HSE06 single point, 2 runs (140 atoms, 4 k-points, cell with vacuum): 2.5 to 3.9 min each on 16 vCPUs (Intel Xeon).", "Together these used 21 vCPU-hours.", "These runs were for 4 cuts of its faces together."]}}